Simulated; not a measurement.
{"formula": "Sc2Ni3IrSn4", "space_group": "P-4m2", "property": "Bader charges", "method": {"name": "r²SCAN, with Bader's analysis of the density", "program": "our DFT code", "known_error": "In our tests on over 100 crystals, our DFT code's and VASP's mean charges of an element differed by 0.01 e in the median, and by about 0.3 e at most, in perchlorates, where our DFT code's match a calculation with all the electrons."}, "notes": ["Sites are numbered by element in the order of the structure's list, and are given only where an element's atoms differ by 0.05 e or more.", "A Bader charge is not an oxidation state: in a salt it's usually smaller, and in an alloy it also counts how the atoms share the space.", "Our own script averages the atoms' charges, and gives any maximum of the density on a bond between two like atoms of a non-metal or metalloid to those atoms.", "Electrons between the atoms, as in an electride, count as an atom's unless the density has a maximum there.", "The values leave out spin–orbit coupling.", "The remaining notes are on the crystal's structure and ground state.", "r²SCAN puts grey tin, the reference for Sn, about 0.1 eV per atom too far below white tin, the metal (against the real difference in Mehl et al., arXiv:2010.07168). So a metal's formation energy can be about 0.1 eV too high for each Sn atom, as our fit to measured intermetallics also finds, with a wide scatter. That changes its energy above the hull only where elemental Sn is a competing phase."], "caution": "The crystal's structure or ground state is in some doubt; see the notes after the results.", "values": {"mean_charges_e": {"Sc": 1.61, "Ni": -0.63, "Ir": -1.36, "Sn": 0.01}, "charges_of_unlike_sites_e": {"Ni1": -0.26, "Ni2": -0.82, "Sn1": 0.06, "Sn2": 0.08, "Sn3": -0.04}, "mean_basin_volumes_Å3": {"Sc": 13.2, "Ni": 16.7, "Ir": 24.0, "Sn": 21.7}}, "structure": {"cell": {"a": 4.21, "c": 10.549}, "sites": [["Sc", "2g", 0, 0.5, 0.2342], ["Ni", "1a", 0, 0, 0], ["Ni", "2g", 0, 0.5, 0.6316], ["Ir", "1b", 0.5, 0.5, 0], ["Sn", "1c", 0.5, 0.5, 0.5], ["Sn", "1d", 0, 0, 0.5], ["Sn", "2g", 0, 0.5, 0.8585]], "relaxed_in": "r²SCAN", "starting_structure": "a guess, made by putting other elements into a known structure and scaling its cell"}, "ground_state": {"method": "r²SCAN", "program": "our DFT code", "energy_above_hull_meV_per_atom": 221, "magnetic_order": "ferromagnetic", "kind_of_order_is_decided_in_this_method": false}, "notes_on_the_results": {"notes": ["The remaining notes are on the crystal's structure and ground state.", "The magnetic order is undecided, since the lowest states are too close to rank with confidence. DFT often gives a metal weak moments that the real one lacks, so this one's may not be real."]}, "run_times": {"this_property": ["Our DFT code, r²SCAN single point with Bader charges (10 atoms, 576 k-points, spin-polarised): 96 s on 16 vCPUs (AMD EPYC)."]}}